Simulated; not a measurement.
{"formula": "Mn2SiO4", "space_group": "Pnma", "property": "magnetic ground state among collinear orders", "method": {"name": "r²SCAN+U (U = 1.7 eV on Mn)", "program": "dft", "known_error": "On oxides and halides with a U in our tests, it told rightly whether a magnet has a net moment or is an antiferromagnet in 158 of 184, missed measured ordered moments by 0.3 μB on average, and gave an order to 10 of 11 that really have none. Its competing phases and elements may have used one too. Put on one zero, their energies agreed within 0.13 meV per atom in nine of ten, but about one magnetic run in fifty ended in another state."}, "notes": ["The moments are spins alone, and a site's is that within a sphere whose radius is about 0.4 of its atom's shortest bond.", "A label such as Mn1 counts that element's sites, in the structure's order.", "In our tests on oxides of divalent Mn or Ni, the gap in r²SCAN with a U was mostly too narrow, by up to 1.8 eV."], "caution": "Some of these results are doubtful; see the notes after them.", "values": {"magnetic_order": "antiferromagnetic", "kind_of_order_is_decided_in_this_method": true, "net_moment_μB_per_formula_unit": 0.0, "site_moments_μB": {"Mn1": [4.26, -4.26], "Mn2": [4.23, -4.23], "O1": [0.03, -0.03], "O2": [0.07, -0.07]}, "list_of_orders": [{"order": "the ground state's order (spins opposed in none of the Mn1–Mn1 pairs at 3.14 Å and all of the Mn1–Mn2 pairs at 3.69 Å)", "energy_meV_per_magnetic_atom": -22}, {"order": "spins opposed in half of the Mn1–Mn1 pairs at 3.14 Å and 3/4 of the Mn1–Mn2 pairs at 3.69 Å", "energy_meV_per_magnetic_atom": -21}, {"order": "spins opposed in all of the Mn1–Mn1 pairs at 3.14 Å, half of the Mn1–Mn2 pairs at 3.69 Å, all of the Mn1–Mn1 pairs at 5.82 Å and all at 5.85 Å", "energy_meV_per_magnetic_atom": -20}, {"order": "parallel spins", "energy_meV_per_magnetic_atom": 0}]}, "structure": {"cell": {"a": 10.586, "b": 6.273, "c": 4.903}, "sites": [["Mn", "4a", 0, 0, 0], ["Mn", "4c", 0.219, 0.25, 0.486], ["Si", "4c", 0.4034, 0.25, 0.9269], ["O", "4c", 0.0467, 0.25, 0.7105], ["O", "4c", 0.4063, 0.25, 0.2575], ["O", "8d", 0.164, 0.5415, 0.2867]], "relaxed_in": "r²SCAN+U (U = 1.7 eV on Mn)", "starting_structure": "a measured one from the Crystallography Open Database"}, "ground_state": {"method": "r²SCAN+U", "program": "dft", "energy_above_hull_meV_per_atom": 0}, "notes_on_the_results": {"notes": ["By their coarse meshes of k-points, the list's energies can be several meV off.", "Spins are parallel out to 3.36 Å, and opposed in all of the Mn1–Mn2 pairs at 3.68 Å and in all at 3.77 Å. The spins form alternating (001) layers, 2.5 Å apart.", "This is the lowest state found from 37 collinear starts. The list's distances and energies, per Mn, are from rougher runs with fewer k-points, on the structure relaxed from parallel spins. With the two compared states relaxed and with the full k-points, this state lies 23 meV per Mn below parallel spins. The list leaves out further states, from −19.9 up."]}}